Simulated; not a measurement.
{"material": "amorphous Al₀.₆Be₀.₄O₁.₁₁N₀.₁₂ on 4H-SiC", "family": "amorphous insulators on GaN and silicon carbide", "design": {"channel": "4H-SiC", "host": "Al", "guest": "Be", "share": 0.4, "nitrogen": 0.1}, "what": "one periodic stack of amorphous Al₀.₆Be₀.₄O₁.₁₁N₀.₁₂ and 4H-SiC(0001), with two interfaces", "formula": "Al34Be23C120H24N8O74Si120", "method": "Quenched from the melt with the learned potential PET-MAD, and partly relaxed in r²SCAN with the channel's inner planes held. The barriers use this stack's line-up, HSE06 edges for the channel, and dielectric-dependent PBE0 edges for the vibrating glass. The channel is two mirrored halves, whose backs are capped with hydrogen and face each other across a gap.", "check_against_measurements": {"summary": "Barriers for holes were compared with 18 photoemission values from three groups, mostly of simple oxides on GaN. A change of insulator within one group's values was 0.63 eV off, against 1.03 eV for predicting no change, but among the metal oxides alone it was hardly better than predicting no change. Barriers for electrons failed the same check (1.6 eV off, no better than no change), and oxynitrides, the interface's own dipole and the other properties are unchecked.", "properties": {"barrier for holes": {"bar": "missed, with an error in a change of 0.63 eV, where 0.5 was allowed and predicting no change gives 1.03", "least_change_taken_as_resolved": "0.65 eV"}}, "failed": {"barrier for electrons": "an error in a change of 1.63 eV, against a bar of 0.50 and 1.60 for predicting no change"}}, "known_limit": "Against 12 measured cases on GaN and SiC, ten of this method's conduction edges were within about 0.8 eV, as often high as low. MgO's was about 3 eV too low, and that of an oxide of Al and Ti 1.5 eV too high. So a change in the barrier for electrons between insulators was no better than predicting none.", "caveats": ["By our own rule, a cell is partly crystallised if its cations' strongest Bragg peak is over half a perfect crystal's. Glassy ones have 0.15 to 0.4 of it, and some lie between.", "The hybrid's gaps of these glasses can miss those of real films by about 2 eV either way. Silica's is 9.9 eV against a measured 8.9 (Afanas'ev and Stesmans, 2000), and MgO's barriers on GaN are 2.3 eV for holes and 0.1 for electrons, against a measured 1.2 and 2.8 (Supardan and colleagues, 2019)."], "against_photoemission": "This very pair wasn't compared. In the check's Al₂O₃ on 4H-SiC, the insulator's conduction edge over the channel's valence edge is 0.82 eV below one group's measured value, and the barrier for holes is 0.71 eV above one group's measured value. Nitrogen moves the valence edge, and this design may miss by another amount.", "quench_ps": 14.4, "partly_crystallised": false, "strongest_bragg_peak_of_the_cations": 0.33, "barriers_ev": {"electrons": 2.106, "holes": 1.616}, "r2scan_gap_at_one_k_point_ev": 2.444, "largest_force_left_ev_angstrom": 0.05, "structure_from_learned_potential": {"lattice_angstrom": [[9.228, 5.328, 0.0], [-9.228, 5.328, 0.0], [0.0, 0.0, 44.444]], "sites_fractional": [["Si", 0.0008, 0.5001, 0.6173], ["Si", 0.1681, 0.8329, 0.6174], ["Si", 0.0046, 0.9964, 0.616], ["Si", 0.1639, 0.325, 0.6152], ["Si", 0.336, 0.6723, 0.616], ["Si", 0.3341, 0.1645, 0.6154], ["Si", 0.4973, 0.5047, 0.62], ["Si", 0.668, 0.8386, 0.6159], ["Si", 0.4964, 0.0002, 0.6147], ["Si", 0.6706, 0.3401, 0.6187], ["Si", 0.8393, 0.6682, 0.6168], ["Si", 0.8355, 0.1657, 0.6172], ["C", 0.1677, 0.6666, 0.6028], ["C", 0.3322, 0.9995, 0.601], ["C", 0.1682, 0.1639, 0.601], ["C", 0.3314, 0.5002, 0.6039], ["C", 0.5012, 0.8348, 0.6013], ["C", 0.501, 0.3375, 0.6047], ["C", 0.6678, 0.668, 0.6048], ["C", 0.8375, 0.0009, 0.6028], ["C", 0.6683, 0.169, 0.6042], ["C", 0.8355, 0.5012, 0.6023], ["C", 0.0019, 0.8318, 0.6018], ["C", 0.9998, 0.3327, 0.6028], ["Si", 0.1666, 0.6666, 0.5601], ["Si", 0.3325, 0.9996, 0.5593], ["Si", 0.1668, 0.1658, 0.5592], ["Si", 0.3331, 0.5, 0.5604], ["Si", 0.4999, 0.8333, 0.5593], ["Si", 0.5005, 0.3347, 0.5609], ["Si", 0.6667, 0.6664, 0.5608], ["Si", 0.8342, 0.0002, 0.56], ["Si", 0.6673, 0.1677, 0.5606], ["Si", 0.8338, 0.5002, 0.5601], ["Si", 0.0004, 0.8329, 0.5598], ["Si", 0.9997, 0.3333, 0.56], ["C", 0.1667, 0.5, 0.5459], ["C", 0.3333, 0.8333, 0.5459], ["C", 0.1667, 1.0, 0.5459], ["C", 0.3333, 0.3333, 0.5459], ["C", 0.5, 0.6667, 0.5459], ["C", 0.5, 0.1667, 0.5459], ["C", 0.6667, 0.5, 0.5459], ["C", 0.8333, 0.8333, 0.5459], ["C", 0.6667, 1.0, 0.5459], ["C", 0.8333, 0.3333, 0.5459], ["C", 0.0, 0.6667, 0.5459], ["C", 0.0, 0.1667, 0.5459], ["Si", 0.1667, 0.5, 0.5033], ["Si", 0.3333, 0.8333, 0.5033], ["Si", 0.1667, 1.0, 0.5033], ["Si", 0.3333, 0.3333, 0.5033], ["Si", 0.5, 0.6667, 0.5033], ["Si", 0.5, 0.1667, 0.5033], ["Si", 0.6667, 0.5, 0.5033], ["Si", 0.8333, 0.8333, 0.5033], ["Si", 0.6667, 1.0, 0.5033], ["Si", 0.8333, 0.3333, 0.5033], ["Si", 0.0, 0.6667, 0.5033], ["Si", 0.0, 0.1667, 0.5033], ["C", 0.1667, 0.6667, 0.4891], ["C", 0.3333, 0.0, 0.4891], ["C", 0.1667, 0.1667, 0.4891], ["C", 0.3333, 0.5, 0.4891], ["C", 0.5, 0.8333, 0.4891], ["C", 0.5, 0.3333, 0.4891], ["C", 0.6667, 0.6667, 0.4891], ["C", 0.8333, 0.0, 0.4891], ["C", 0.6667, 0.1667, 0.4891], ["C", 0.8333, 0.5, 0.4891], ["C", 0.0, 0.8333, 0.4891], ["C", 0.0, 0.3333, 0.4891], ["Si", 0.1667, 0.6667, 0.4466], ["Si", 0.3333, 0.0, 0.4466], ["Si", 0.1667, 0.1667, 0.4466], ["Si", 0.3333, 0.5, 0.4466], ["Si", 0.5, 0.8333, 0.4466], ["Si", 0.5, 0.3333, 0.4466], ["Si", 0.6667, 0.6667, 0.4466], ["Si", 0.8333, 0.0, 0.4466], ["Si", 0.6667, 0.1667, 0.4466], ["Si", 0.8333, 0.5, 0.4466], ["Si", 0.0, 0.8333, 0.4466], ["Si", 0.0, 0.3333, 0.4466], ["C", 1.0, 0.5, 0.4326], ["C", 0.1667, 0.8333, 0.4326], ["C", 0.0, 0.0, 0.4326], ["C", 0.1667, 0.3333, 0.4326], ["C", 0.3333, 0.6667, 0.4326], ["C", 0.3333, 0.1667, 0.4326], ["C", 0.5, 0.5, 0.4326], ["C", 0.6667, 0.8333, 0.4326], ["C", 0.5, 1.0, 0.4326], ["C", 0.6667, 0.3333, 0.4326], ["C", 0.8333, 0.6667, 0.4326], ["C", 0.8333, 0.1667, 0.4326], ["Si", 1.0, 0.5, 0.39], ["Si", 0.1667, 0.8333, 0.39], ["Si", 0.0, 0.0, 0.39], ["Si", 0.1667, 0.3333, 0.39], ["Si", 0.3333, 0.6667, 0.39], ["Si", 0.3333, 0.1667, 0.39], ["Si", 0.5, 0.5, 0.39], ["Si", 0.6667, 0.8333, 0.39], ["Si", 0.5, 1.0, 0.39], ["Si", 0.6667, 0.3333, 0.39], ["Si", 0.8333, 0.6667, 0.39], ["Si", 0.8333, 0.1667, 0.39], ["C", 0.1667, 0.6667, 0.3758], ["C", 0.3333, 0.0, 0.3758], ["C", 0.1667, 0.1667, 0.3758], ["C", 0.3333, 0.5, 0.3758], ["C", 0.5, 0.8333, 0.3758], ["C", 0.5, 0.3333, 0.3758], ["C", 0.6667, 0.6667, 0.3758], ["C", 0.8333, 0.0, 0.3758], ["C", 0.6667, 0.1667, 0.3758], ["C", 0.8333, 0.5, 0.3758], ["C", 0.0, 0.8333, 0.3758], ["C", 0.0, 0.3333, 0.3758], ["H", 0.1667, 0.6667, 0.3517], ["H", 0.3333, 0.0, 0.3517], ["H", 0.1667, 0.1667, 0.3517], ["H", 0.3333, 0.5, 0.3517], ["H", 0.5, 0.8333, 0.3517], ["H", 0.5, 0.3333, 0.3517], ["H", 0.6667, 0.6667, 0.3517], ["H", 0.8333, 0.0, 0.3517], ["H", 0.6667, 0.1667, 0.3517], ["H", 0.8333, 0.5, 0.3517], ["H", 0.0, 0.8333, 0.3517], ["H", 0.0, 0.3333, 0.3517], ["Si", 0.9981, 0.502, 0.001], ["Si", 0.1706, 0.8439, 0.0006], ["Si", 0.9998, 0.002, 0.0024], ["Si", 0.1641, 0.3355, 0.0019], ["Si", 0.3278, 0.6701, 0.9982], ["Si", 0.3327, 0.1755, 0.001], ["Si", 0.5018, 0.5065, 0.9987], ["Si", 0.6681, 0.8398, 0.9992], ["Si", 0.5013, 0.0067, 0.9993], ["Si", 0.666, 0.339, 0.9977], ["Si", 0.8356, 0.6704, 0.9996], ["Si", 0.8335, 0.171, 0.0014], ["C", 0.1644, 0.672, 0.0137], ["C", 0.3365, 0.0085, 0.014], ["C", 0.1664, 0.1701, 0.0154], ["C", 0.3336, 0.5048, 0.0129], ["C", 0.498, 0.8368, 0.0126], ["C", 0.501, 0.3394, 0.0134], ["C", 0.6683, 0.6716, 0.013], ["C", 0.8338, 0.0043, 0.0147], ["C", 0.6663, 0.1717, 0.0136], ["C", 0.8314, 0.5022, 0.0137], ["C", 0.0004, 0.8356, 0.0147], ["C", 0.9996, 0.3374, 0.0153], ["Si", 0.1663, 0.6677, 0.0565], ["Si", 0.3343, 0.0016, 0.0568], ["Si", 0.1669, 0.1673, 0.0575], ["Si", 0.3339, 0.5014, 0.0562], ["Si", 0.4994, 0.8338, 0.0559], ["Si", 0.5006, 0.3345, 0.0564], ["Si", 0.6668, 0.6673, 0.0562], ["Si", 0.833, 0.0005, 0.057], ["Si", 0.6663, 0.1677, 0.0564], ["Si", 0.8325, 0.5, 0.0565], ["Si", 0.9998, 0.833, 0.0571], ["Si", 0.9998, 0.334, 0.0574], ["C", 0.1667, 0.5, 0.0707], ["C", 0.3333, 0.8333, 0.0707], ["C", 0.1667, 1.0, 0.0707], ["C", 0.3333, 0.3333, 0.0707], ["C", 0.5, 0.6667, 0.0707], ["C", 0.5, 0.1667, 0.0707], ["C", 0.6667, 0.5, 0.0707], ["C", 0.8333, 0.8333, 0.0707], ["C", 0.6667, 1.0, 0.0707], ["C", 0.8333, 0.3333, 0.0707], ["C", 0.0, 0.6667, 0.0707], ["C", 0.0, 0.1667, 0.0707], ["Si", 0.1667, 0.5, 0.1133], ["Si", 0.3333, 0.8333, 0.1133], ["Si", 0.1667, 1.0, 0.1133], ["Si", 0.3333, 0.3333, 0.1133], ["Si", 0.5, 0.6667, 0.1133], ["Si", 0.5, 0.1667, 0.1133], ["Si", 0.6667, 0.5, 0.1133], ["Si", 0.8333, 0.8333, 0.1133], ["Si", 0.6667, 1.0, 0.1133], ["Si", 0.8333, 0.3333, 0.1133], ["Si", 0.0, 0.6667, 0.1133], ["Si", 0.0, 0.1667, 0.1133], ["C", 0.1667, 0.6667, 0.1275], ["C", 0.3333, 0.0, 0.1275], ["C", 0.1667, 0.1667, 0.1275], ["C", 0.3333, 0.5, 0.1275], ["C", 0.5, 0.8333, 0.1275], ["C", 0.5, 0.3333, 0.1275], ["C", 0.6667, 0.6667, 0.1275], ["C", 0.8333, 0.0, 0.1275], ["C", 0.6667, 0.1667, 0.1275], ["C", 0.8333, 0.5, 0.1275], ["C", 0.0, 0.8333, 0.1275], ["C", 0.0, 0.3333, 0.1275], ["Si", 0.1667, 0.6667, 0.17], ["Si", 0.3333, 0.0, 0.17], ["Si", 0.1667, 0.1667, 0.17], ["Si", 0.3333, 0.5, 0.17], ["Si", 0.5, 0.8333, 0.17], ["Si", 0.5, 0.3333, 0.17], ["Si", 0.6667, 0.6667, 0.17], ["Si", 0.8333, 0.0, 0.17], ["Si", 0.6667, 0.1667, 0.17], ["Si", 0.8333, 0.5, 0.17], ["Si", 0.0, 0.8333, 0.17], ["Si", 0.0, 0.3333, 0.17], ["C", 1.0, 0.5, 0.184], ["C", 0.1667, 0.8333, 0.184], ["C", 0.0, 0.0, 0.184], ["C", 0.1667, 0.3333, 0.184], ["C", 0.3333, 0.6667, 0.184], ["C", 0.3333, 0.1667, 0.184], ["C", 0.5, 0.5, 0.184], ["C", 0.6667, 0.8333, 0.184], ["C", 0.5, 1.0, 0.184], ["C", 0.6667, 0.3333, 0.184], ["C", 0.8333, 0.6667, 0.184], ["C", 0.8333, 0.1667, 0.184], ["Si", 1.0, 0.5, 0.2266], ["Si", 0.1667, 0.8333, 0.2266], ["Si", 0.0, 0.0, 0.2266], ["Si", 0.1667, 0.3333, 0.2266], ["Si", 0.3333, 0.6667, 0.2266], ["Si", 0.3333, 0.1667, 0.2266], ["Si", 0.5, 0.5, 0.2266], ["Si", 0.6667, 0.8333, 0.2266], ["Si", 0.5, 1.0, 0.2266], ["Si", 0.6667, 0.3333, 0.2266], ["Si", 0.8333, 0.6667, 0.2266], ["Si", 0.8333, 0.1667, 0.2266], ["C", 0.1667, 0.6667, 0.2408], ["C", 0.3333, 0.0, 0.2408], ["C", 0.1667, 0.1667, 0.2408], ["C", 0.3333, 0.5, 0.2408], ["C", 0.5, 0.8333, 0.2408], ["C", 0.5, 0.3333, 0.2408], ["C", 0.6667, 0.6667, 0.2408], ["C", 0.8333, 0.0, 0.2408], ["C", 0.6667, 0.1667, 0.2408], ["C", 0.8333, 0.5, 0.2408], ["C", 0.0, 0.8333, 0.2408], ["C", 0.0, 0.3333, 0.2408], ["H", 0.1667, 0.6667, 0.2649], ["H", 0.3333, 0.0, 0.2649], ["H", 0.1667, 0.1667, 0.2649], ["H", 0.3333, 0.5, 0.2649], ["H", 0.5, 0.8333, 0.2649], ["H", 0.5, 0.3333, 0.2649], ["H", 0.6667, 0.6667, 0.2649], ["H", 0.8333, 0.0, 0.2649], ["H", 0.6667, 0.1667, 0.2649], ["H", 0.8333, 0.5, 0.2649], ["H", 0.0, 0.8333, 0.2649], ["H", 0.0, 0.3333, 0.2649], ["O", 0.4834, 0.1246, 0.8063], ["Be", 0.1683, 0.1431, 0.6642], ["O", 0.9057, 0.8171, 0.758], ["O", 0.1072, 0.7285, 0.8686], ["O", 0.1391, 0.3097, 0.9652], ["O", 0.1906, 0.1595, 0.6993], ["O", 0.0317, 0.6866, 0.9258], ["Al", 0.0174, 0.6912, 0.7355], ["O", 0.6958, 0.0308, 0.9112], ["O", 0.4157, 0.2309, 0.748], ["Be", 0.7903, 0.3726, 0.89], ["Al", 0.8536, 0.5101, 0.9389], ["Al", 0.706, 0.8728, 0.9254], ["Be", 0.4796, 0.1517, 0.8791], ["O", 0.4796, 0.9759, 0.7463], ["O", 0.8523, 0.1644, 0.6547], ["Al", 0.0583, 0.2788, 0.7709], ["Be", 0.7347, 0.3721, 0.7294], ["O", 0.5375, 0.5546, 0.8598], ["O", 0.995, 0.5841, 0.7694], ["Be", 0.5172, 0.8775, 0.6671], ["Al", 0.2593, 0.5786, 0.7261], ["Al", 0.0955, 0.3493, 0.8875], ["Al", 0.7764, 0.8068, 0.7842], ["O", 0.6568, 0.8652, 0.6523], ["O", 0.8332, 0.1803, 0.9643], ["O", 0.2444, 0.396, 0.8633], ["Al", 0.172, 0.6657, 0.675], ["O", 0.4646, 0.3467, 0.8055], ["Al", 0.4888, 0.3085, 0.9396], ["O", 0.6876, 0.3678, 0.6548], ["O", 0.7031, 0.2201, 0.7176], ["O", 0.0609, 0.1216, 0.7558], ["N", 0.1724, 0.832, 0.6563], ["O", 0.8702, 0.873, 0.9153], ["O", 0.4704, 0.9832, 0.6512], ["Be", 0.5538, 0.5484, 0.6915], ["Al", 0.3704, 0.2009, 0.7087], ["Be", 0.0385, 0.5577, 0.802], ["O", 0.1272, 0.4834, 0.9154], ["Al", 0.028, 0.1122, 0.7173], ["Be", 0.0173, 0.8245, 0.6702], ["Al", 0.8952, 0.2619, 0.8272], ["O", 0.0148, 0.9991, 0.9656], ["O", 0.6939, 0.8148, 0.8548], ["Be", 0.5209, 0.5145, 0.7962], ["Be", 0.0373, 0.0899, 0.8226], ["Al", 0.354, 0.1727, 0.8224], ["O", 0.856, 0.5079, 0.7129], ["Al", 0.7491, 0.1398, 0.8769], ["Al", 0.9961, 0.3224, 0.9408], ["O", 0.4792, 0.5258, 0.6565], ["Al", 0.535, 0.2685, 0.7791], ["N", 0.0494, 0.201, 0.9142], ["N", 0.6652, 0.3429, 0.9579], ["O", 0.6579, 0.841, 0.7612], ["O", 0.9743, 0.0456, 0.8573], ["Be", 0.9884, 0.6513, 0.8906], ["Al", 0.5359, 0.0169, 0.8285], ["Be", 0.3294, 0.9922, 0.6659], ["Al", 0.0306, 0.3413, 0.6731], ["O", 0.3821, 0.7212, 0.8596], ["N", 0.0611, 0.2625, 0.8122], ["O", 0.5524, 0.7026, 0.9128], ["O", 0.6794, 0.6503, 0.8069], ["N", 0.1951, 0.7102, 0.7159], ["Al", 0.0779, 0.9738, 0.773], ["O", 0.1944, 0.4896, 0.6886], ["Al", 0.1454, 0.1576, 0.944], ["O", 0.9892, 0.4842, 0.9637], ["O", 0.9868, 0.7927, 0.7045], ["Be", 0.5759, 0.0606, 0.7172], ["Be", 0.8508, 0.2431, 0.7284], ["O", 0.6779, 0.8529, 0.9635], ["Al", 0.3349, 0.98, 0.9358], ["O", 0.8574, 0.6743, 0.9623], ["O", 0.145, 0.0067, 0.9182], ["Be", 0.3594, 0.5359, 0.7712], ["Al", 0.0028, 0.8425, 0.9402], ["Al", 0.1875, 0.6571, 0.9328], ["O", 0.4962, 0.3897, 0.7046], ["O", 0.6903, 0.6779, 0.7094], ["O", 0.1781, 0.5861, 0.8186], ["O", 0.836, 0.3183, 0.9205], ["O", 0.8856, 0.9554, 0.8073], ["O", 0.3153, 0.1405, 0.6524], ["Al", 0.5037, 0.8578, 0.7697], ["Al", 0.5277, 0.7074, 0.8735], ["O", 0.2036, 0.4336, 0.7542], ["Be", 0.3527, 0.6927, 0.8219], ["O", 0.1436, 0.2844, 0.6517], ["O", 0.9307, 0.3052, 0.8679], ["O", 0.9022, 0.2867, 0.7603], ["O", 0.4581, 0.8518, 0.8076], ["Al", 0.2924, 0.8156, 0.8736], ["O", 0.3865, 0.2195, 0.8613], ["O", 0.6553, 0.2396, 0.8769], ["O", 0.6021, 0.9575, 0.6965], ["O", 0.8948, 0.4108, 0.8108], ["O", 0.3734, 0.0381, 0.7008], ["N", 0.0012, 0.4966, 0.6569], ["O", 0.4418, 0.4035, 0.9121], ["O", 0.1721, 0.0674, 0.8086], ["O", 0.706, 0.3722, 0.7637], ["O", 0.3034, 0.6652, 0.9622], ["Al", 0.7712, 0.0031, 0.68], ["O", 0.4237, 0.9945, 0.8611], ["O", 0.3233, 0.1914, 0.9626], ["O", 0.3122, 0.8286, 0.9141], ["Be", 0.8082, 0.9636, 0.8391], ["O", 0.1722, 0.8989, 0.7545], ["O", 0.3849, 0.6873, 0.7558], ["O", 0.0241, 0.9905, 0.6529], ["O", 0.1854, 0.8749, 0.9636], ["Al", 0.0069, 0.0285, 0.8948], ["Be", 0.6626, 0.6692, 0.8396], ["Al", 0.5646, 0.6815, 0.7361], ["O", 0.457, 0.1471, 0.9169], ["Al", 0.2096, 0.4367, 0.8251], ["Al", 0.4059, 0.3858, 0.8726], ["Be", 0.8641, 0.4116, 0.7755], ["O", 0.8257, 0.5262, 0.8973], ["N", 0.7308, 0.0791, 0.8373], ["Al", 0.6799, 0.1676, 0.9406], ["Be", 0.4781, 0.3987, 0.7395], ["O", 0.8711, 0.959, 0.7048], ["O", 0.5053, 0.4989, 0.9618], ["Be", 0.3612, 0.5649, 0.6744], ["Be", 0.8511, 0.8021, 0.7156], ["O", 0.5032, 0.0262, 0.9616], ["O", 0.3511, 0.696, 0.6544], ["O", 0.3814, 0.5504, 0.8083], ["O", 0.4367, 0.6189, 0.7053], ["Al", 0.8406, 0.5085, 0.6733], ["N", 0.5023, 0.5242, 0.76], ["Al", 0.3006, 0.9007, 0.7303], ["O", 0.9619, 0.2319, 0.7066], ["O", 0.8648, 0.6734, 0.6539], ["Be", 0.4973, 0.5537, 0.9296]]}, "structure_after_r2scan": {"lattice_angstrom": [[9.228, 5.328, 0.0], [-9.228, 5.328, 0.0], [0.0, 0.0, 44.444]], "sites_fractional": [["Si", 0.9994, 0.4966, 0.6174], ["Si", 0.1669, 0.8293, 0.6175], ["Si", 0.003, 0.9936, 0.6159], ["Si", 0.1631, 0.3219, 0.6152], ["Si", 0.3338, 0.6675, 0.6161], ["Si", 0.3334, 0.1614, 0.6157], ["Si", 0.4953, 0.5008, 0.6197], ["Si", 0.6671, 0.8366, 0.6161], ["Si", 0.4956, 0.9967, 0.6148], ["Si", 0.6689, 0.3369, 0.6184], ["Si", 0.8377, 0.665, 0.6169], ["Si", 0.8344, 0.1636, 0.6166], ["C", 0.1664, 0.6636, 0.6027], ["C", 0.3316, 0.9968, 0.6011], ["C", 0.1678, 0.1614, 0.6011], ["C", 0.33, 0.4969, 0.6036], ["C", 0.4997, 0.8313, 0.6014], ["C", 0.4996, 0.3344, 0.6046], ["C", 0.6667, 0.6658, 0.605], ["C", 0.8364, 0.9986, 0.6025], ["C", 0.6666, 0.1661, 0.604], ["C", 0.8344, 0.4985, 0.6021], ["C", 0.0006, 0.829, 0.6018], ["C", 0.9995, 0.3304, 0.6025], ["Si", 0.1663, 0.6661, 0.5602], ["Si", 0.3324, 0.9991, 0.5595], ["Si", 0.1668, 0.1654, 0.5594], ["Si", 0.3326, 0.4994, 0.5604], ["Si", 0.4996, 0.8327, 0.5595], ["Si", 0.5001, 0.334, 0.5609], ["Si", 0.6666, 0.6661, 0.5609], ["Si", 0.8341, 0.9998, 0.56], ["Si", 0.6669, 0.1671, 0.5606], ["Si", 0.8338, 0.4999, 0.5601], ["Si", 0.0003, 0.8324, 0.5599], ["Si", 0.9997, 0.3331, 0.56], ["C", 0.1667, 0.5, 0.5459], ["C", 0.3333, 0.8333, 0.5459], ["C", 0.1667, 1.0, 0.5459], ["C", 0.3333, 0.3333, 0.5459], ["C", 0.5, 0.6667, 0.5459], ["C", 0.5, 0.1667, 0.5459], ["C", 0.6667, 0.5, 0.5459], ["C", 0.8333, 0.8333, 0.5459], ["C", 0.6667, 1.0, 0.5459], ["C", 0.8333, 0.3333, 0.5459], ["C", 0.0, 0.6667, 0.5459], ["C", 0.0, 0.1667, 0.5459], ["Si", 0.1667, 0.5, 0.5033], ["Si", 0.3333, 0.8333, 0.5033], ["Si", 0.1667, 1.0, 0.5033], ["Si", 0.3333, 0.3333, 0.5033], ["Si", 0.5, 0.6667, 0.5033], ["Si", 0.5, 0.1667, 0.5033], ["Si", 0.6667, 0.5, 0.5033], ["Si", 0.8333, 0.8333, 0.5033], ["Si", 0.6667, 1.0, 0.5033], ["Si", 0.8333, 0.3333, 0.5033], ["Si", 0.0, 0.6667, 0.5033], ["Si", 0.0, 0.1667, 0.5033], ["C", 0.1667, 0.6667, 0.4891], ["C", 0.3333, 0.0, 0.4891], ["C", 0.1667, 0.1667, 0.4891], ["C", 0.3333, 0.5, 0.4891], ["C", 0.5, 0.8333, 0.4891], ["C", 0.5, 0.3333, 0.4891], ["C", 0.6667, 0.6667, 0.4891], ["C", 0.8333, 0.0, 0.4891], ["C", 0.6667, 0.1667, 0.4891], ["C", 0.8333, 0.5, 0.4891], ["C", 0.0, 0.8333, 0.4891], ["C", 0.0, 0.3333, 0.4891], ["Si", 0.1667, 0.6667, 0.4466], ["Si", 0.3333, 0.0, 0.4466], ["Si", 0.1667, 0.1667, 0.4466], ["Si", 0.3333, 0.5, 0.4466], ["Si", 0.5, 0.8333, 0.4466], ["Si", 0.5, 0.3333, 0.4466], ["Si", 0.6667, 0.6667, 0.4466], ["Si", 0.8333, 0.0, 0.4466], ["Si", 0.6667, 0.1667, 0.4466], ["Si", 0.8333, 0.5, 0.4466], ["Si", 0.0, 0.8333, 0.4466], ["Si", 0.0, 0.3333, 0.4466], ["C", 1.0, 0.5, 0.4326], ["C", 0.1667, 0.8333, 0.4326], ["C", 0.0, 0.0, 0.4326], ["C", 0.1667, 0.3333, 0.4326], ["C", 0.3333, 0.6667, 0.4326], ["C", 0.3333, 0.1667, 0.4326], ["C", 0.5, 0.5, 0.4326], ["C", 0.6667, 0.8333, 0.4326], ["C", 0.5, 1.0, 0.4326], ["C", 0.6667, 0.3333, 0.4326], ["C", 0.8333, 0.6667, 0.4326], ["C", 0.8333, 0.1667, 0.4326], ["Si", 1.0, 0.5, 0.39], ["Si", 0.1667, 0.8333, 0.39], ["Si", 0.0, 0.0, 0.39], ["Si", 0.1667, 0.3333, 0.39], ["Si", 0.3333, 0.6667, 0.39], ["Si", 0.3333, 0.1667, 0.39], ["Si", 0.5, 0.5, 0.39], ["Si", 0.6667, 0.8333, 0.39], ["Si", 0.5, 1.0, 0.39], ["Si", 0.6667, 0.3333, 0.39], ["Si", 0.8333, 0.6667, 0.39], ["Si", 0.8333, 0.1667, 0.39], ["C", 0.1667, 0.6667, 0.3758], ["C", 0.3333, 0.0, 0.3758], ["C", 0.1667, 0.1667, 0.3758], ["C", 0.3333, 0.5, 0.3758], ["C", 0.5, 0.8333, 0.3758], ["C", 0.5, 0.3333, 0.3758], ["C", 0.6667, 0.6667, 0.3758], ["C", 0.8333, 0.0, 0.3758], ["C", 0.6667, 0.1667, 0.3758], ["C", 0.8333, 0.5, 0.3758], ["C", 0.0, 0.8333, 0.3758], ["C", 0.0, 0.3333, 0.3758], ["H", 0.1667, 0.6667, 0.3517], ["H", 0.3333, 0.0, 0.3517], ["H", 0.1667, 0.1667, 0.3517], ["H", 0.3333, 0.5, 0.3517], ["H", 0.5, 0.8333, 0.3517], ["H", 0.5, 0.3333, 0.3517], ["H", 0.6667, 0.6667, 0.3517], ["H", 0.8333, 0.0, 0.3517], ["H", 0.6667, 0.1667, 0.3517], ["H", 0.8333, 0.5, 0.3517], ["H", 0.0, 0.8333, 0.3517], ["H", 0.0, 0.3333, 0.3517], ["Si", 0.998, 0.499, 0.0009], ["Si", 0.1701, 0.8407, 0.0006], ["Si", 0.9996, 0.9994, 0.0023], ["Si", 0.1633, 0.3324, 0.0017], ["Si", 0.3274, 0.6668, 0.9982], ["Si", 0.332, 0.1724, 0.0011], ["Si", 0.5014, 0.5037, 0.9987], ["Si", 0.6679, 0.837, 0.9992], ["Si", 0.5008, 0.0033, 0.9993], ["Si", 0.6658, 0.336, 0.9977], ["Si", 0.8356, 0.668, 0.9996], ["Si", 0.833, 0.168, 0.0013], ["C", 0.1641, 0.6694, 0.0137], ["C", 0.336, 0.0058, 0.014], ["C", 0.166, 0.1676, 0.0154], ["C", 0.333, 0.502, 0.0128], ["C", 0.4977, 0.8339, 0.0126], ["C", 0.5005, 0.3367, 0.0135], ["C", 0.6681, 0.6692, 0.013], ["C", 0.8337, 0.0019, 0.0146], ["C", 0.666, 0.169, 0.0136], ["C", 0.8315, 0.5, 0.0137], ["C", 0.0003, 0.8334, 0.0148], ["C", 0.9993, 0.3348, 0.0153], ["Si", 0.1661, 0.6672, 0.0564], ["Si", 0.3342, 0.0011, 0.0567], ["Si", 0.1668, 0.1668, 0.0574], ["Si", 0.3337, 0.5007, 0.056], ["Si", 0.4993, 0.8332, 0.0558], ["Si", 0.5005, 0.3339, 0.0563], ["Si", 0.6668, 0.6669, 0.056], ["Si", 0.8331, 0.0001, 0.0568], ["Si", 0.6662, 0.1672, 0.0563], ["Si", 0.8325, 0.4996, 0.0563], ["Si", 0.9997, 0.8326, 0.0569], ["Si", 0.9997, 0.3335, 0.0572], ["C", 0.1667, 0.5, 0.0707], ["C", 0.3333, 0.8333, 0.0707], ["C", 0.1667, 1.0, 0.0707], ["C", 0.3333, 0.3333, 0.0707], ["C", 0.5, 0.6667, 0.0707], ["C", 0.5, 0.1667, 0.0707], ["C", 0.6667, 0.5, 0.0707], ["C", 0.8333, 0.8333, 0.0707], ["C", 0.6667, 1.0, 0.0707], ["C", 0.8333, 0.3333, 0.0707], ["C", 0.0, 0.6667, 0.0707], ["C", 0.0, 0.1667, 0.0707], ["Si", 0.1667, 0.5, 0.1133], ["Si", 0.3333, 0.8333, 0.1133], ["Si", 0.1667, 1.0, 0.1133], ["Si", 0.3333, 0.3333, 0.1133], ["Si", 0.5, 0.6667, 0.1133], ["Si", 0.5, 0.1667, 0.1133], ["Si", 0.6667, 0.5, 0.1133], ["Si", 0.8333, 0.8333, 0.1133], ["Si", 0.6667, 1.0, 0.1133], ["Si", 0.8333, 0.3333, 0.1133], ["Si", 0.0, 0.6667, 0.1133], ["Si", 0.0, 0.1667, 0.1133], ["C", 0.1667, 0.6667, 0.1275], ["C", 0.3333, 0.0, 0.1275], ["C", 0.1667, 0.1667, 0.1275], ["C", 0.3333, 0.5, 0.1275], ["C", 0.5, 0.8333, 0.1275], ["C", 0.5, 0.3333, 0.1275], ["C", 0.6667, 0.6667, 0.1275], ["C", 0.8333, 0.0, 0.1275], ["C", 0.6667, 0.1667, 0.1275], ["C", 0.8333, 0.5, 0.1275], ["C", 0.0, 0.8333, 0.1275], ["C", 0.0, 0.3333, 0.1275], ["Si", 0.1667, 0.6667, 0.17], ["Si", 0.3333, 0.0, 0.17], ["Si", 0.1667, 0.1667, 0.17], ["Si", 0.3333, 0.5, 0.17], ["Si", 0.5, 0.8333, 0.17], ["Si", 0.5, 0.3333, 0.17], ["Si", 0.6667, 0.6667, 0.17], ["Si", 0.8333, 0.0, 0.17], ["Si", 0.6667, 0.1667, 0.17], ["Si", 0.8333, 0.5, 0.17], ["Si", 0.0, 0.8333, 0.17], ["Si", 0.0, 0.3333, 0.17], ["C", 1.0, 0.5, 0.184], ["C", 0.1667, 0.8333, 0.184], ["C", 0.0, 0.0, 0.184], ["C", 0.1667, 0.3333, 0.184], ["C", 0.3333, 0.6667, 0.184], ["C", 0.3333, 0.1667, 0.184], ["C", 0.5, 0.5, 0.184], ["C", 0.6667, 0.8333, 0.184], ["C", 0.5, 1.0, 0.184], ["C", 0.6667, 0.3333, 0.184], ["C", 0.8333, 0.6667, 0.184], ["C", 0.8333, 0.1667, 0.184], ["Si", 1.0, 0.5, 0.2266], ["Si", 0.1667, 0.8333, 0.2266], ["Si", 0.0, 0.0, 0.2266], ["Si", 0.1667, 0.3333, 0.2266], ["Si", 0.3333, 0.6667, 0.2266], ["Si", 0.3333, 0.1667, 0.2266], ["Si", 0.5, 0.5, 0.2266], ["Si", 0.6667, 0.8333, 0.2266], ["Si", 0.5, 1.0, 0.2266], ["Si", 0.6667, 0.3333, 0.2266], ["Si", 0.8333, 0.6667, 0.2266], ["Si", 0.8333, 0.1667, 0.2266], ["C", 0.1667, 0.6667, 0.2408], ["C", 0.3333, 0.0, 0.2408], ["C", 0.1667, 0.1667, 0.2408], ["C", 0.3333, 0.5, 0.2408], ["C", 0.5, 0.8333, 0.2408], ["C", 0.5, 0.3333, 0.2408], ["C", 0.6667, 0.6667, 0.2408], ["C", 0.8333, 0.0, 0.2408], ["C", 0.6667, 0.1667, 0.2408], ["C", 0.8333, 0.5, 0.2408], ["C", 0.0, 0.8333, 0.2408], ["C", 0.0, 0.3333, 0.2408], ["H", 0.1667, 0.6667, 0.2649], ["H", 0.3333, 0.0, 0.2649], ["H", 0.1667, 0.1667, 0.2649], ["H", 0.3333, 0.5, 0.2649], ["H", 0.5, 0.8333, 0.2649], ["H", 0.5, 0.3333, 0.2649], ["H", 0.6667, 0.6667, 0.2649], ["H", 0.8333, 0.0, 0.2649], ["H", 0.6667, 0.1667, 0.2649], ["H", 0.8333, 0.5, 0.2649], ["H", 0.0, 0.8333, 0.2649], ["H", 0.0, 0.3333, 0.2649], ["O", 0.4834, 0.1131, 0.8064], ["Be", 0.1666, 0.1366, 0.6642], ["O", 0.9198, 0.7943, 0.7631], ["O", 0.1085, 0.7201, 0.8686], ["O", 0.1368, 0.304, 0.9652], ["O", 0.184, 0.1452, 0.6994], ["O", 0.0315, 0.6801, 0.9257], ["Al", 0.0181, 0.7016, 0.7393], ["O", 0.6962, 0.0246, 0.9113], ["O", 0.4152, 0.2196, 0.7482], ["Be", 0.788, 0.3658, 0.8901], ["Al", 0.8535, 0.5044, 0.9388], ["Al", 0.7063, 0.8667, 0.9254], ["Be", 0.481, 0.1427, 0.8791], ["O", 0.4833, 0.9647, 0.7467], ["O", 0.8515, 0.1647, 0.654], ["Al", 0.0594, 0.2663, 0.7708], ["Be", 0.734, 0.3638, 0.7297], ["O", 0.5386, 0.5435, 0.8604], ["O", 0.9981, 0.5759, 0.7698], ["Be", 0.5232, 0.8794, 0.6674], ["Al", 0.2559, 0.5706, 0.727], ["Al", 0.0959, 0.3417, 0.8874], ["Al", 0.7805, 0.7903, 0.7849], ["O", 0.6587, 0.8672, 0.6523], ["O", 0.8317, 0.1764, 0.9642], ["O", 0.2447, 0.3858, 0.8633], ["Al", 0.1688, 0.6592, 0.6756], ["O", 0.4639, 0.3347, 0.8058], ["Al", 0.4888, 0.3019, 0.9396], ["O", 0.6855, 0.3632, 0.6544], ["O", 0.703, 0.2119, 0.7181], ["O", 0.0554, 0.1042, 0.7558], ["N", 0.1717, 0.8266, 0.6564], ["O", 0.8706, 0.8665, 0.9156], ["O", 0.4682, 0.9766, 0.6513], ["Be", 0.5424, 0.5303, 0.6902], ["Al", 0.3634, 0.1872, 0.7092], ["Be", 0.0407, 0.5473, 0.8021], ["O", 0.1274, 0.4766, 0.9153], ["Al", 0.0203, 0.091, 0.7174], ["Be", 0.0202, 0.8182, 0.6702], ["Al", 0.8967, 0.2511, 0.8272], ["O", 0.0161, 0.995, 0.9656], ["O", 0.6949, 0.8033, 0.8548], ["Be", 0.5226, 0.5028, 0.7964], ["Be", 0.0359, 0.0778, 0.823], ["Al", 0.3553, 0.1617, 0.8229], ["O", 0.8467, 0.4969, 0.7124], ["Al", 0.7502, 0.1324, 0.8768], ["Al", 0.995, 0.3159, 0.9406], ["O", 0.4732, 0.5169, 0.6562], ["Al", 0.5351, 0.2585, 0.7794], ["N", 0.0487, 0.1935, 0.9142], ["N", 0.6651, 0.3381, 0.958], ["O", 0.6631, 0.8252, 0.7607], ["O", 0.9746, 0.0344, 0.8575], ["Be", 0.9883, 0.6454, 0.8905], ["Al", 0.5374, 0.0062, 0.8283], ["Be", 0.3277, 0.9848, 0.6662], ["Al", 0.0277, 0.3338, 0.6733], ["O", 0.3834, 0.7111, 0.8598], ["N", 0.0617, 0.2505, 0.8122], ["O", 0.5535, 0.6954, 0.913], ["O", 0.6802, 0.6356, 0.8076], ["N", 0.1937, 0.704, 0.7164], ["Al", 0.0811, 0.9632, 0.7746], ["O", 0.188, 0.4784, 0.6901], ["Al", 0.1454, 0.1529, 0.944], ["O", 0.9884, 0.4793, 0.9636], ["O", 0.9832, 0.787, 0.7045], ["Be", 0.5779, 0.0537, 0.7182], ["Be", 0.8495, 0.2322, 0.7285], ["O", 0.6785, 0.8491, 0.9635], ["Al", 0.3334, 0.9731, 0.9355], ["O", 0.8589, 0.6704, 0.9625], ["O", 0.1464, 0.0008, 0.9184], ["Be", 0.3614, 0.5245, 0.7712], ["Al", 0.0034, 0.8366, 0.9404], ["Al", 0.1873, 0.6499, 0.9326], ["O", 0.4824, 0.3749, 0.7043], ["O", 0.6818, 0.6595, 0.7068], ["O", 0.181, 0.5764, 0.8186], ["O", 0.8353, 0.3128, 0.9204], ["O", 0.8841, 0.9439, 0.8075], ["O", 0.3135, 0.1347, 0.6525], ["Al", 0.51, 0.8458, 0.7697], ["Al", 0.5294, 0.6975, 0.8735], ["O", 0.2049, 0.4218, 0.7543], ["Be", 0.3554, 0.6814, 0.8217], ["O", 0.1427, 0.2808, 0.6517], ["O", 0.9318, 0.2955, 0.8678], ["O", 0.905, 0.277, 0.7599], ["O", 0.4632, 0.8408, 0.8076], ["Al", 0.2937, 0.8061, 0.8735], ["O", 0.3873, 0.2096, 0.8618], ["O", 0.6558, 0.2319, 0.8769], ["O", 0.6046, 0.9554, 0.6966], ["O", 0.897, 0.4001, 0.8108], ["O", 0.3715, 0.0282, 0.701], ["N", 1.0, 0.4906, 0.6568], ["O", 0.441, 0.3959, 0.9124], ["O", 0.1728, 0.0562, 0.8095], ["O", 0.707, 0.3615, 0.7643], ["O", 0.3013, 0.6591, 0.9623], ["Al", 0.7753, 0.0096, 0.6801], ["O", 0.4253, 0.9848, 0.8611], ["O", 0.3233, 0.1872, 0.9627], ["O", 0.3118, 0.8214, 0.9142], ["Be", 0.8074, 0.9525, 0.839], ["O", 0.179, 0.8968, 0.7544], ["O", 0.3861, 0.6762, 0.7563], ["O", 0.0229, 0.9872, 0.6527], ["O", 0.1841, 0.8694, 0.9635], ["Al", 0.0075, 0.021, 0.8948], ["Be", 0.6649, 0.6563, 0.8402], ["Al", 0.5646, 0.6675, 0.7354], ["O", 0.4596, 0.1405, 0.9171], ["Al", 0.2105, 0.4256, 0.8249], ["Al", 0.405, 0.3754, 0.8728], ["Be", 0.8667, 0.404, 0.7757], ["O", 0.8251, 0.5201, 0.8973], ["N", 0.7318, 0.0694, 0.8374], ["Al", 0.6777, 0.162, 0.9403], ["Be", 0.4725, 0.3854, 0.7393], ["O", 0.8624, 0.9426, 0.7033], ["O", 0.5062, 0.4952, 0.9619], ["Be", 0.3543, 0.5567, 0.675], ["Be", 0.8368, 0.7841, 0.707], ["O", 0.5022, 0.0212, 0.9617], ["O", 0.3427, 0.6833, 0.6544], ["O", 0.3831, 0.5387, 0.8083], ["O", 0.4325, 0.6112, 0.7056], ["Al", 0.8379, 0.5004, 0.6733], ["N", 0.5042, 0.5127, 0.76], ["Al", 0.3047, 0.8916, 0.7306], ["O", 0.95, 0.2087, 0.7054], ["O", 0.8651, 0.668, 0.6539], ["Be", 0.4977, 0.5469, 0.9297]]}, "definitions": "The barrier for holes is the channel's valence edge less the insulator's, and that for electrons is the insulator's conduction edge less the channel's. By our own rule, the glass's valence edge passes over one filled level for every 20 anions, which in oxides usually puts it 0.2 to 0.7 eV under the highest, and with nitrogen can put it further. Its conduction edge passes over up to as many empty levels that are spread over fewer than ten atoms.", "run_times": ["r²SCAN and HSE06 on the channel's crystal (8 atoms): 8 s on 16 vCPUs (Intel Xeon).", "melt, quench and vibrations of the glass with PET-MAD, 6 runs (134 atoms): 3,129 to 3,821 s each on 4 vCPUs (AMD EPYC).", "r²SCAN relaxation of the glass in the DFT code, 6 runs (134 atoms): 123 to 584 s each on 16 vCPUs (Intel Xeon).", "levels of the glass in the DFT code, once with HSE06 and twice with dielectric-dependent PBE0, 6 runs (134 atoms): 179 to 458 s each on 16 vCPUs (Intel Xeon).", "melt and quench of the insulator on the channel with PET-MAD, 10 runs (307 atoms): 661 to 3,464 s each on 16 vCPUs (AMD EPYC, Intel Xeon).", "r²SCAN relaxation of the stack in the DFT code, 10 runs (403 atoms): 183 to 529 s each on 16 vCPUs (Intel Xeon)."]}